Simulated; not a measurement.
{"formula": "Mg3Bi2", "space_group": "P-3m1", "property": "the elastic constants, and the bulk, shear and Young's moduli", "method": {"name": "small strains, starting from the crystal as relaxed in rev-vdW-DF2", "program": "VASP 6.6.1", "run_in": "rev-vdW-DF2", "as_run": ["VASP strained the relaxed crystal, in rev-vdW-DF2."], "in_general": "The cell is strained slightly along each independent direction, its atoms are relaxed, and the elastic constants are read from the stresses, in the ground state's own method and magnetic order. The moduli are Hill's means for a dense polycrystal at 0 K. They say how a perfect crystal gives at first, and nothing of when it yields or breaks. Our DFT code, VASP or ABINIT gives the forces and stresses, and our own scripts fit the constants to them. Outside our DFT code they also relax the atoms, and they correct VASP's stress for its cutoff."}, "notes": ["VASP strained the relaxed crystal, in rev-vdW-DF2."], "values": {"bulk_modulus_in_GPa": 37, "shear_modulus_in_GPa": 16, "Young's_modulus_in_GPa": 41}, "structure": {"cell": {"a": 4.679, "c": 7.428}, "sites": [["Mg", "1a", 0, 0, 0], ["Mg", "2d", "1/3", "2/3", 0.3733], ["Bi", "2d", "1/3", "2/3", 0.7795]], "relaxed_in": "rev-vdW-DF2", "starting_structure": "a calculated one from the Materials Project"}, "notes_on_the_results": {"notes": ["Elastic constants in GPa (atoms relaxed under strains of about 1%, x along a and y in the plane of a and b): C₁₁ = 62.0, C₁₂ = 32.3, C₁₃ = 19.2, C₃₃ = 70.3, C₄₄ = 13.8, C₁₄ = −3.7.", "A polycrystal, by Hill's mean: bulk modulus 37.3 GPa, shear modulus 15.8 GPa, Young's modulus 41.4 GPa, Poisson's ratio 0.31."]}, "run_times": {"this_calculation": ["The learned potential PET-OMat, finite-difference Hessian to precondition DFT's relaxation, 4 runs (5 atoms): 11 s each on 4 vCPUs (AMD EPYC), summing to 44 s.", "VASP, rev-vdW-DF2 relaxation in a fixed cell for the elastic constants, 4 runs (5 atoms, 2,025 k-points, 2 steps): 7.6 to 13 min each on 16 vCPUs, summing to 39 min.", "Together these used 10 vCPU-hours."]}}